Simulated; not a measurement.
{"formula": "Ba3ZnNb2O9", "space_group": "P-3m1", "property": "point defect", "of": {"defect": "Nb on Zn's site"}, "method": {"name": "r²SCAN supercell at one k-point, searched from several starting structures in PBEsol, relaxed in VASP, given its energies by single points in our DFT code, corrected for its size, and set against HSE06's band edges", "program": "VASP 6.6.1 for the supercells' structures, with our DFT code for their energies, our DFT code for the band edges and the permittivity, and pydefect 0.10.1 for the correction", "known_error": "This sort of defect wasn't checked systematically, but donors' levels deeper than 0.1 eV were 0.4 eV from measured ones on average, and anion vacancies' 0.6 eV; formation energies were 0.5 eV off for Schottky and Frenkel pairs, nearly all in halides, and a like calculation of neutral oxygen vacancies was 0.8 eV off. All those tests but the oxygen vacancies' had VASP's energies for the supercells, and not our DFT code's. The cells weren't relaxed again in our DFT code, which would usually change the energies only slightly. A capture's relaxation and emission peak are more sensitive to that."}, "notes": ["Charges from +3 to −3 were calculated, in a supercell of 90 atoms whose images lie 10.0 Å apart. There, at one mean-value k-point, away from Γ, VASP relaxed 27 defect structures with PBEsol, and then, with r²SCAN, the best at each charge that the defect held. A relaxation stops, often at its first step in the second functional, once it is predicted to gain under 4 meV more in the first or 8 meV in the second, and that gain is counted. One that runs out of steps may have up to 50 meV left. The size correction (after Kumagai and Oba) uses a static permittivity of 36 to 60 by axis.", "Where Nb has a partly filled d or f shell, its levels are less sure, since r²SCAN misplaces such a shell.", "Each charge's spin was chosen at a k-point that splits degenerate levels, and in PBEsol unless another came close there, so a higher one may be the true one. Only the nearest neighbours are listed, so longer bonds may be left out. In such a compound of Nb, HSE06's gap may be too wide as well as too narrow, and the levels' depths err with it. The edges' error also passes into the formation energies of charged states, and of those with a shallow or localised carrier.", "The remaining notes are on the crystal's structure and ground state.", "In a wide-gap oxide of Ti, V, Nb, Ta, Mo or W, the gap in r²SCAN is typically 0 to 15% below the measured edge of absorption, by our tests."], "caution": "Some of these results are doubtful; see the notes after them.", "structure": {"cell": {"a": 5.789, "c": 7.11}, "sites": [["Ba", "1a", 0, 0, 0], ["Ba", "2d", "1/3", "2/3", 0.3352], ["Zn", "1b", 0, 0, 0.5], ["Nb", "2d", "1/3", "2/3", 0.8227], ["O", "3e", 0.5, 0, 0], ["O", "6i", 0.1722, 0.8278, 0.6757]], "relaxed_in": "r²SCAN", "starting_structure": "a calculated one from the Materials Project"}, "values": {"host_band_gap_eV": 4.35, "stable_charges": [3, 2, 0], "further_charges_may_be_stable": true, "transition_levels": [{"charges": "+3/+2", "above_valence_band_eV": 3.82, "below_conduction_band_eV": 0.53, "kind": "electron localised at the defect"}, {"charges": "+2/0", "above_valence_band_eV": 3.87, "below_conduction_band_eV": 0.49}], "formation_energy_with_fermi_level_at_valence_band_top_eV": {"+3": -10.3, "+2": -6.49, "+1": -2.58, "0": 1.24}, "formation_energy_with_fermi_level_in_mid_gap_eV": -3.78, "growth_for_these_energies": {"favours_the_defect": "most", "chemical_potentials_from_elements_at_0_K_eV": {"Nb": -2.52, "Zn": 0.0}, "in_equilibrium_with": ["elemental Zn", "solid Ba₈ZnNb₆O₂₄ (structure by analogy)"]}, "opposite_growth": {"chemical_potentials_from_elements_at_0_K_eV": {"Nb": -9.56, "Zn": -2.17}, "in_equilibrium_with": ["O₂ gas at 1000 K and 1 bar", "solid BaZnO₂ from the Materials Project"], "adds_to_formation_energy_eV": 4.87}, "unpaired_electrons": {"+3": 0, "+2": 1, "0": 3}, "capture_of_a_carrier": {"charge_before": 2, "captures": "hole", "zero_phonon_line_eV": 3.82, "relaxation_energy_eV": 0.81, "mean_phonon_energy_meV": 82, "huang_rhys_factor": 9.9, "classical_barrier_to_nonradiative_capture_eV": 2.8, "emission_peak_if_radiative_eV": 3.01, "emission_width_at_300_K_eV": 0.63}}, "ground_state": {"method": "r²SCAN", "program": "our DFT code", "energy_above_hull_meV_per_atom": 0, "magnetic_order": "none"}, "notes_on_the_results": {"notes": ["Aligned by the mean electrostatic potential, HSE06's valence-band top lies 0.75 eV below r²SCAN's, and its conduction-band bottom 0.31 eV above r²SCAN's, whose gap is 3.29 eV with the supercell's settings. Unless it is said below, a deep level stays put while those edges move, so its depth changes by that edge's shift.", "The formation energies and levels are from single points in our DFT code with r²SCAN, at the same k-point, on the structures that VASP relaxed: the perfect cell's and the defect's at charges of +3, +2, +1, 0, −1, −2 and −3, and also as the trapped electron distorts it. The elements' energies are our DFT code's too, as the chemical potentials are. The structures, the spins, the orbitals that decide which states count and the relaxation that follows a capture are VASP's. So are r²SCAN's own gap and band edges above, and the energy by which the perfect crystal traps a carrier, which therefore compares only roughly with the energies here.", "At the level (+3/+2) the electron is localised on a single Nb (one with 6 O neighbours). Its energy is taken from the orbital that it fills, in the distorted cell with that orbital empty, since r²SCAN would spread it out, and moves with the conduction-band bottom from r²SCAN to HSE06. The level (+2/0) takes more than one electron at once, but there the charge +1 lies 0.05 eV higher, so near that a negative U isn't shown. No negative state was found to be stable in the gap (though the crossing (0/−2) lies only 0.08 eV inside the conduction band).", "At a charge of +3, it has 6 O at 2.01 Å, where Zn had 6 O at 2.13 Å. At a charge of 0, with three unpaired electrons and 33% of the atoms' spin on one Nb, it has 6 O at 2.06 Å, where Zn had 6 O at 2.13 Å. At a charge of +2 the defect has the localised electron. 56% of its orbital is on one Nb. The Nb's 6 bonds to O, of 2.01 Å, change by between −0.01 and +0.07 Å.", "At a charge of +2 the defect can capture a hole from the valence-band top, which frees 3.82 eV. The atoms then move, and give 0.81 eV to phonons, so the emission peaks at 3.01 eV. Of that relaxation, 0.41 eV is the correction for the cell's size, mostly for the ions' polarisation beyond it. The motion and its forces are only those within the cell. By the forces that set off that motion, the phonons' mean energy is 82 meV, and so the Huang–Rhys factor is 9.9. That makes the band 0.61 eV wide at half its height in the cold, and 0.63 eV at 300 K. The two states' parabolas cross 2.8 eV up, which is the classical barrier to capture without light. Any error in HSE06's gap passes into these energies. Stiff modes rule the phonons' mean energy, so the Huang–Rhys factor is a lower bound. This isn't the light of a transition within Nb's own d or f shells, which wasn't calculated. The hole is taken from its band's edge, though by this method it first traps itself in this crystal, by 0.48 eV, which would lower the zero-phonon line by as much. In our tests in GaN, this method's emission peaks were 0.15 to 0.9 eV too low.", "These further numbers aren't settled. A state at a charge of −1 isn't counted, since this method can't put a further, loosely held electron on the same footing as the trapped first one. If it is counted, then by r²SCAN's own states, at +3, +2, +1, 0, −1, −2 and −3, without the trapped one, (0/−1) lies 0.05 eV below the conduction-band bottom. A carrier in a wide orbital is counted from its band edge there, and moves with it from r²SCAN to HSE06. The energy of so spread an electron depends on the cell. At its one k-point, the perfect crystal's lowest empty level lies 0.07 eV above the conduction-band bottom.", "By this method an electron also traps itself in the perfect crystal, by 0.17 eV, so no more than the rest of its depth binds it to the defect.", "These numbers aren't settled, and are only for information. With the Fermi level at the valence-band top, the formation energy came out at 10.11 eV at a charge of −2 and 14.92 eV at −3.", "O₂ is taken as no richer than at 1000 K and 1 bar, and all else is at 0 K. With the Fermi level less than 3.44 eV above the valence-band top its energy is below zero, so it would form until it had pushed the Fermi level back."]}, "run_times": {"this_property": ["Our DFT code, r²SCAN single point (15 atoms, 4×4×4 k-mesh): 7 s on 4 vCPUs (AMD EPYC).", "Our DFT code, HSE06 single point with band energies (15 atoms, 36 k-points, bands at 2 k-points): 39 s on 16 vCPUs (AMD EPYC).", "Our DFT code, r²SCAN single point with band energies (15 atoms, 100 k-points, bands at 4 k-points): 12 s on 4 vCPUs (AMD EPYC).", "Our DFT code, r²SCAN DFPT Γ-point phonons, permittivity and Born charges with their ground state (15 atoms, 4×4×4 k-mesh, further k-points of its own for the field's response): 24 s on 16 vCPUs (AMD EPYC).", "pydefect, finite-size charge corrections, 37 runs: 2 to 5 s each on 4 vCPUs, summing to 96 s.", "Our DFT code, r²SCAN single point, 9 runs (90 atoms, 1 k-point): from 46 s (charged cell) to 6.9 min (spin-polarised, charged cell) on 4 vCPUs (Intel Xeon), summing to 23 min.", "Our DFT code, r²SCAN single point with band energies (15 atoms, 100 k-points, bands at 16 k-points): 11 s on 4 vCPUs (Intel Xeon).", "Its runs, timed or not, include those on the perfect crystal, and any on an element, but not those behind its hull of competing phases."]}}